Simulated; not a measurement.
{"formula": "MnAu6Zn12", "space_group": "R-3", "property": "plasma frequency and Fermi velocity", "method": {"name": "r²SCAN", "program": "The DFT code and BoltzTraP2 26.3.1", "known_error": "In our tests on 28 metals, its plasma frequencies missed the measured ones by 13% in the median and were mostly too high, most of all in the magnets Fe and FeSn, at 1.7 and 2.6 times the measured."}, "notes": ["BoltzTraP2 interpolated the bands from 926 irreducible k-points. The sums over the Fermi surface are at 300 K, without spin–orbit coupling. The plasma frequency is Drude's, unscreened. All electrons are taken to have one mean free path λ, which isn't calculated. Correlations that make electrons heavier are left out.", "These are the figures of the magnetic order that is given, and can change much with that order.", "The remaining notes are on the crystal's structure and ground state.", "r²SCAN can give a metal moments that are too large, or that the real one lacks, and can choose the wrong order."], "structure": {"cell": {"a": 9.417, "c": 11.589}, "sites": [["Mn", "3a", 0, 0, 0], ["Au", "18f", 0.0168, 0.4233, 0.7151], ["Zn", "18f", 0.0479, 0.1819, 0.8104], ["Zn", "18f", 0.0544, 0.849, 0.4105]], "relaxed_in": "r²SCAN", "starting_structure": "a calculated one from the Alexandria database"}, "values": {"plasma_frequency_eV": 5.0, "rms_fermi_velocity_1e5_m_per_s": 7.8, "resistivity_times_mean_free_path_1e-16_ohm_m2": 16.6, "lowest_plasma_frequency_eV": 4.93, "highest_plasma_frequency_eV": 5.15, "resistivity_times_mean_free_path_along_best_axis_1e-16_ohm_m2": 15.6, "resistivity_times_mean_free_path_along_worst_axis_1e-16_ohm_m2": 17.1, "spin_polarisation_of_current_percent": 22}, "ground_state": {"method": "r²SCAN", "program": "dft", "energy_above_hull_meV_per_atom": 29, "magnetic_order": "ferromagnetic"}, "notes_on_the_results": {"notes": ["The plasma frequency is 4.93 eV in the ab plane and 5.15 along c, with a root mean square of 5.00.", "The resistivity times λ is 17.1 × 10⁻¹⁶ Ω m² in the ab plane and 15.6 along c, with a harmonic mean of 16.6.", "The mean plasma frequency is 3.91 eV for the majority spin and 3.12 eV for the minority spin, which add in squares. In these sums the two spins have 0.12 and 0.12 states per eV and atom, with root-mean-square velocities of 8.62 and 6.89 × 10⁵ m/s. With one relaxation time, the current's spin polarisation is 22%, in favour of the majority spin."]}, "run_times": {"this_property": ["r²SCAN single point with band energies, 9 runs (19 atoms, 432 k-points, spin-polarised): from 29 s (bands at 46 k-points) to 6.6 min (bands at 320 k-points) on 16 vCPUs, summing to 22 min.", "BoltzTraP2, band interpolation and Boltzmann transport, 4 runs (19 atoms, 17 bands): from 8 s (120 irreducible k-points) to 13 s (926 irreducible k-points) on 4 vCPUs (AMD EPYC), summing to 43 s.", "Together these used 6.0 vCPU-hours."]}}